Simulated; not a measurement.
{"formula": "GdYH2Br4", "space_group": "P-6m2", "property": "magnetic ordering temperature, exchange couplings and magnons", "method": {"name": "r²SCAN+rVV10 fit to collinear orders' energies, with a classical Monte Carlo", "program": "The DFT code and UppASD 6.0.2", "known_error": "Our tests had too few crystals with such spins to give its error."}, "notes": ["These values belong to the calculated collinear order, which may well not be the real one, and another order would have others.", "The couplings are from the energies of collinear orders, with the relaxed crystal held. 14 runs were made, in cells of up to 32 atoms. The k-meshes have 12 to 36 points.", "The model leaves out anisotropy, which can hold a collinear order against a small gain.", "The Curie–Weiss temperature is much rougher than an ordering temperature, and can have the wrong sign where couplings compete.", "A coupling's neighbours are the number of such pairs that an atom of its first site has, on average.", "With the same couplings, quantum spins S would have mean-field and Curie–Weiss temperatures (S + 1)/S times as large as these classical ones.", "The model leaves out the spins' dipolar energy, which matters where they order at a few kelvin.", "The remaining notes are on the crystal's structure and ground state.", "The gap of a halide in r²SCAN+rVV10 is typically 25 to 35% too narrow, by our tests.", "r²SCAN+rVV10 can choose the wrong magnetic order, or give one to a crystal that really has none."], "caution": "Some of these results are doubtful; see the notes after them.", "structure": {"cell": {"a": 3.839, "c": 13.985}, "sites": [["Gd", "1a", 0, 0, 0], ["Y", "1b", 0, 0, 0.5], ["H", "1c", "1/3", "2/3", 0], ["H", "1f", "2/3", "1/3", 0.5], ["Br", "2h", "1/3", "2/3", 0.364], ["Br", "2i", "2/3", "1/3", 0.1378]], "relaxed_in": "r²SCAN+rVV10", "starting_structure": "a calculated one from the Open Quantum Materials Database"}, "values": {"neel_temperature_K": null, "mean_field_temperature_K": null, "curie_weiss_temperature_K": -18, "model_keeps_the_order": false, "magnon_bandwidth_meV": null, "mean_spins_with_what_they_induce_μB": {"Gd": 7.0}, "chief_couplings": [{"pair": "Gd–Gd", "distance_Å": 3.84, "neighbours": 6, "spins": "67% opposed", "J_meV": -0.78}, {"pair": "Gd–Gd", "distance_Å": 6.65, "neighbours": 6, "spins": "33% opposed", "J_meV": 0.02}, {"pair": "Gd–Gd", "distance_Å": 7.68, "neighbours": 6, "spins": "67% opposed", "J_meV": 0.01}]}, "ground_state": {"method": "r²SCAN+rVV10", "program": "dft", "energy_above_hull_meV_per_atom": 0, "magnetic_order": "antiferromagnetic"}, "notes_on_the_results": {"notes": ["They are fitted to E = −Σ J e·e over pairs of unit vectors, so a positive J favours parallel spins. There are 4 couplings, out to 14.0 Å, which take in those of longer bonds. Of the couplings, 1 is too small to tell from none, and taken as none. The fit misses the energies by 0.00 meV per spin, where those energies span 3.1 meV per spin.", "All of one atom's couplings add up to: Gd +1.59 meV. In such a sum each counts as positive where it favours this order. In the model, parallel spins lie 3.1 meV per spin above this order, with the structure held.", "Cooled in UppASD, the model ends in a spiral or canted state, 0.43 meV per spin below this order. That gain is 34.9% of the cooled state's energy. In that state the Gd–Gd pairs at 3.84 Å that are parallel in this order have a mean cosine of −0.50, and the Gd–Gd pairs at 3.84 Å that are opposed in this order have a mean cosine of −0.50.", "In a classical Monte Carlo (UppASD) the cooled state orders at 3.0 K, against 9.5 K in mean field. Since that state isn't the collinear order that was calculated, neither of its temperatures is given as a value. In one direction its order has next to no stiffness, since its layers or chains are hardly coupled or since couplings cancel, and a lone layer or chain of such spins never quite orders. So the Monte Carlo's figure is only an estimate: the temperature at which the order spreads across the finite sample that was simulated, or across one of its layers. Whether and where the real crystal orders would depend on its anisotropy and on quantum fluctuations, which are left out."]}, "run_times": {"this_property": ["r²SCAN+rVV10 single point, 8 runs (32 atoms, spin-polarised): from 6 s to 19 s (both of those: 18 k-points) on 16 vCPUs, summing to 1.9 min.", "r²SCAN+rVV10 single point, 6 runs (16 atoms, spin-polarised): from 18 s (36 k-points) to 30 s (24 k-points) on 4 vCPUs (Intel Xeon), summing to 2.4 min.", "UppASD, classical Heisenberg Monte Carlo temperature scan with the model's ground state (4 spins and 36 couplings per cell, supercells of some thousands of spins): 58 s on 16 vCPUs (AMD EPYC).", "Together these used 55 vCPU-minutes."]}}